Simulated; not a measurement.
{"formula": "Cs3PO4", "space_group": "Pnma", "property": "Bader charges", "method": {"name": "r²SCAN, with Bader's analysis of the density", "program": "our DFT code", "known_error": "In our tests on over 100 crystals, our DFT code's and VASP's mean charges of an element differed by 0.01 e in the median, and by about 0.3 e at most, in perchlorates, where our DFT code's match a calculation with all the electrons."}, "notes": ["A Bader charge is not an oxidation state: in a salt it's usually smaller, and in an alloy it also counts how the atoms share the space.", "Our own script averages the atoms' charges, and gives any maximum of the density on a bond between two like atoms of a non-metal or metalloid to those atoms.", "The remaining notes are on the crystal's structure and ground state.", "The gap in r²SCAN is typically 20 to 30% too narrow, by our tests."], "structure": {"cell": {"a": 12.239, "b": 8.933, "c": 6.478}, "sites": [["Cs", "4c", 0.0762, 0.25, 0.1404], ["Cs", "8d", 0.1452, 0.0081, 0.6824], ["P", "4c", 0.3877, 0.25, 0.7737], ["O", "4c", 0.2781, 0.25, 0.8956], ["O", "4c", 0.4837, 0.25, 0.9319], ["O", "8d", 0.1053, 0.6069, 0.1382]], "relaxed_in": "r²SCAN", "starting_structure": "a calculated one from the Materials Project"}, "values": {"mean_charges_e": {"Cs": 0.86, "P": 3.82, "O": -1.6}, "mean_basin_volumes_Å3": {"Cs": 34.2, "P": 2.9, "O": 17.5}}, "ground_state": {"method": "r²SCAN", "program": "our DFT code", "energy_above_hull_meV_per_atom": 0, "magnetic_order": "none"}, "run_times": {"this_property": ["Our DFT code, r²SCAN single point with Bader charges (32 atoms, 60 k-points): 28 s on 16 vCPUs (AMD EPYC)."]}}